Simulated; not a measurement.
{"series": "Ions by the loss of I from SiHₙBrI, in the gas", "what_changes": "the number of H ligands, n", "about": "These values are gathered from the members' own records, and the series may have further members that aren't given here. A pair of members is compared in the methods that have both. The methods disagree on it if two put it in opposite orders, each by more than any stated margin, and it's otherwise too close to tell if one is within that margin. Signs are counted likewise. A percentage is null where the mean size is within the margin. Agreement between methods doesn't show that they're right.", "quantities": [{"quantity": "the threshold at 0 K of dissociative attachment, with the electron on what is lost, in eV", "methods_and_checks": ["A threshold is the least energy that an electron has to bring for the parts at rest, with no barrier or resonance calculated, and a negative one means that the step gives out energy. Single points in PySCF, in a triple-zeta basis with diffuse functions (quadruple zeta for CCSD(T)), on ωB97X-D3(BJ) structures, with a shared spin–orbit shift and, unless the value is vertical, zero-point energy. A member may never have been made. Each ion has the lowest form that any start reached. Other isomers weren't searched for, and may lie lower. Thresholds of attachment aren't checked against measurements."], "members": [{"member": "e⁻ + SiBrI → SiBr + I⁻", "ωB97M-V": -0.05, "PBE0-D3(BJ)": -0.03, "r²SCAN-D4": -0.08, "B2GP-PLYP-D3(BJ)": -0.02, "CCSD(T)": -0.12}, {"member": "e⁻ + SiHBrI → SiHBr + I⁻", "ωB97M-V": -1.22, "PBE0-D3(BJ)": -0.83, "r²SCAN-D4": -0.77, "B2GP-PLYP-D3(BJ)": -0.95, "CCSD(T)": -1.14}, {"member": "e⁻ + SiH2BrI → SiH2Br + I⁻", "ωB97M-V": 0.17, "PBE0-D3(BJ)": 0.13, "r²SCAN-D4": 0.02, "B2GP-PLYP-D3(BJ)": 0.19, "CCSD(T)": 0.14}], "agreement": {"margin": 0.05, "all methods": {"on_each_member's_sign": {"agree": 1, "disagree": 0, "too_close_to_tell": 2}, "on_each_pair's_order": {"agree": 3, "disagree": 0}}, "PBE0-D3(BJ) against ωB97M-V": {"on_each_member's_sign": {"agree": 2, "disagree": 0, "too_close_to_tell": 1}, "on_each_pair's_order": {"agree": 3, "disagree": 0}, "mean_difference": 0.123, "mean_absolute_difference_as_percent_of_the_mean_size": 31.2, "mean_absolute_difference_in_changes_between_members_as_percent_of_their_mean_size": 30.9}, "r²SCAN-D4 against ωB97M-V": {"on_each_member's_sign": {"agree": 1, "disagree": 0, "too_close_to_tell": 2}, "on_each_pair's_order": {"agree": 3, "disagree": 0}, "mean_difference": 0.09, "mean_absolute_difference_as_percent_of_the_mean_size": 43.8, "mean_absolute_difference_in_changes_between_members_as_percent_of_their_mean_size": 43.2}, "B2GP-PLYP-D3(BJ) against ωB97M-V": {"on_each_member's_sign": {"agree": 2, "disagree": 0, "too_close_to_tell": 1}, "on_each_pair's_order": {"agree": 3, "disagree": 0}, "mean_difference": 0.107, "mean_absolute_difference_as_percent_of_the_mean_size": 22.2, "mean_absolute_difference_in_changes_between_members_as_percent_of_their_mean_size": 18.0}, "CCSD(T) against ωB97M-V": {"on_each_member's_sign": {"agree": 2, "disagree": 0, "too_close_to_tell": 1}, "on_each_pair's_order": {"agree": 3, "disagree": 0}, "mean_difference": -0.00667, "mean_absolute_difference_as_percent_of_the_mean_size": 12.5, "mean_absolute_difference_in_changes_between_members_as_percent_of_their_mean_size": 10.8}}}, {"quantity": "the threshold at 0 K of dissociative ionisation, in eV", "methods_and_checks": ["A threshold is the least energy that an electron has to bring for the parts at rest, with no barrier or resonance calculated, and a negative one means that the step gives out energy. Single points in PySCF, in a triple-zeta basis with diffuse functions (quadruple zeta for CCSD(T)), on ωB97X-D3(BJ) structures, with a shared spin–orbit shift and, unless the value is vertical, zero-point energy. A member may never have been made. Each ion has the lowest form that any start reached. Other isomers weren't searched for, and may lie lower. The check that follows covers only the members that are marked as within it. On 16 measured thresholds of dissociative ionisation (of halomethanes, three hydrides and three carbonyls), ωB97M-V is off by a mean of 0.25 eV (2.1%), which passes the limit of 3% that was set beforehand, as do its trends."], "members": [{"member": "e⁻ + SiBrI → SiBr⁺ + I + 2 e⁻", "ωB97M-V": 9.98, "PBE0-D3(BJ)": 10.33, "r²SCAN-D4": 10.35, "B2GP-PLYP-D3(BJ)": 10.12, "CCSD(T)": 10.09}, {"member": "e⁻ + SiHBrI → SiHBr⁺ + I + 2 e⁻", "ωB97M-V": 10.72, "PBE0-D3(BJ)": 11.0, "r²SCAN-D4": 10.99, "B2GP-PLYP-D3(BJ)": 10.84, "CCSD(T)": 10.84}, {"member": "e⁻ + SiH2BrI → SiH2Br⁺ + I + 2 e⁻", "ωB97M-V": 10.78, "PBE0-D3(BJ)": 10.98, "r²SCAN-D4": 10.97, "B2GP-PLYP-D3(BJ)": 10.83, "CCSD(T)": 10.84}], "agreement": {"margin": 0.05, "all methods": {"on_each_member's_sign": {"agree": 3, "disagree": 0}, "on_each_pair's_order": {"agree": 2, "disagree": 0, "too_close_to_tell": 1}}, "PBE0-D3(BJ) against ωB97M-V": {"on_each_member's_sign": {"agree": 3, "disagree": 0}, "on_each_pair's_order": {"agree": 2, "disagree": 0, "too_close_to_tell": 1}, "mean_difference": 0.277, "mean_absolute_difference_as_percent_of_the_mean_size": 2.6, "mean_absolute_difference_in_changes_between_members_as_percent_of_their_mean_size": 18.7}, "r²SCAN-D4 against ωB97M-V": {"on_each_member's_sign": {"agree": 3, "disagree": 0}, "on_each_pair's_order": {"agree": 2, "disagree": 0, "too_close_to_tell": 1}, "mean_difference": 0.277, "mean_absolute_difference_as_percent_of_the_mean_size": 2.6, "mean_absolute_difference_in_changes_between_members_as_percent_of_their_mean_size": 22.5}, "B2GP-PLYP-D3(BJ) against ωB97M-V": {"on_each_member's_sign": {"agree": 3, "disagree": 0}, "on_each_pair's_order": {"agree": 2, "disagree": 0, "too_close_to_tell": 1}, "mean_difference": 0.103, "mean_absolute_difference_as_percent_of_the_mean_size": 1.0, "mean_absolute_difference_in_changes_between_members_as_percent_of_their_mean_size": 11.2}, "CCSD(T) against ωB97M-V": {"on_each_member's_sign": {"agree": 3, "disagree": 0}, "on_each_pair's_order": {"agree": 2, "disagree": 0, "too_close_to_tell": 1}, "mean_difference": 0.0967, "mean_absolute_difference_as_percent_of_the_mean_size": 0.9, "mean_absolute_difference_in_changes_between_members_as_percent_of_their_mean_size": 7.5}}}, {"quantity": "the threshold at 0 K of dissociative attachment, with the electron on what remains, in eV", "methods_and_checks": ["A threshold is the least energy that an electron has to bring for the parts at rest, with no barrier or resonance calculated, and a negative one means that the step gives out energy. Single points in PySCF, in a triple-zeta basis with diffuse functions (quadruple zeta for CCSD(T)), on ωB97X-D3(BJ) structures, with a shared spin–orbit shift and, unless the value is vertical, zero-point energy. A member may never have been made. Each ion has the lowest form that any start reached. Other isomers weren't searched for, and may lie lower. Thresholds of attachment aren't checked against measurements."], "members": [{"member": "e⁻ + SiBrI → SiBr⁻ + I", "ωB97M-V": 1.64, "PBE0-D3(BJ)": 1.52, "r²SCAN-D4": 1.45, "B2GP-PLYP-D3(BJ)": 1.61, "CCSD(T)": 1.46}, {"member": "e⁻ + SiHBrI → SiHBr⁻ + I", "ωB97M-V": 0.51, "PBE0-D3(BJ)": 0.72, "r²SCAN-D4": 0.73, "B2GP-PLYP-D3(BJ)": 0.7, "CCSD(T)": 0.51}, {"member": "e⁻ + SiH2BrI → SiH2Br⁻ + I", "ωB97M-V": 1.03, "PBE0-D3(BJ)": 1.2, "r²SCAN-D4": 1.2, "B2GP-PLYP-D3(BJ)": 1.21, "CCSD(T)": 1.07}], "agreement": {"margin": 0.05, "all methods": {"on_each_member's_sign": {"agree": 3, "disagree": 0}, "on_each_pair's_order": {"agree": 3, "disagree": 0}}, "PBE0-D3(BJ) against ωB97M-V": {"on_each_member's_sign": {"agree": 3, "disagree": 0}, "on_each_pair's_order": {"agree": 3, "disagree": 0}, "mean_difference": 0.0867, "mean_absolute_difference_as_percent_of_the_mean_size": 15.7, "mean_absolute_difference_in_changes_between_members_as_percent_of_their_mean_size": 29.2}, "r²SCAN-D4 against ωB97M-V": {"on_each_member's_sign": {"agree": 3, "disagree": 0}, "on_each_pair's_order": {"agree": 3, "disagree": 0}, "mean_difference": 0.0667, "mean_absolute_difference_as_percent_of_the_mean_size": 18.2, "mean_absolute_difference_in_changes_between_members_as_percent_of_their_mean_size": 36.3}, "B2GP-PLYP-D3(BJ) against ωB97M-V": {"on_each_member's_sign": {"agree": 3, "disagree": 0}, "on_each_pair's_order": {"agree": 3, "disagree": 0}, "mean_difference": 0.113, "mean_absolute_difference_as_percent_of_the_mean_size": 12.6, "mean_absolute_difference_in_changes_between_members_as_percent_of_their_mean_size": 19.5}, "CCSD(T) against ωB97M-V": {"on_each_member's_sign": {"agree": 3, "disagree": 0}, "on_each_pair's_order": {"agree": 3, "disagree": 0}, "mean_difference": -0.0467, "mean_absolute_difference_as_percent_of_the_mean_size": 6.9, "mean_absolute_difference_in_changes_between_members_as_percent_of_their_mean_size": 19.5}}}]}